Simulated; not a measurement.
{"formula": "TiTaPd4", "space_group": "P4/mmm", "property": "orbital make-up of the electronic states", "method": {"name": "r²SCAN, with Löwdin's projections of the states", "program": "our DFT code", "known_error": "In our tests on 61 crystals, our DFT code and VASP agreed within 0.05 eV on a centre and 1 point on a share nine times in ten, but another choice of orbitals often changes a share by 10 to 60% of itself, and typically moves a centre by 0.1 eV, or by 0.3 for an early metal's d and 0.7 for a metal's p."}, "notes": ["Our DFT code projects the states on free atoms' orbitals, made orthogonal by Löwdin's method, and our own script averages over energy, so counts and shares are approximate.", "A shell's centre is the mean energy of the middle 80% of its filled states, over all its element's atoms, and its marks are the means around their 10% and 90% points. Its count includes its share of the bonds, so a formally empty shell has one too.", "Energies are from the Fermi level, and states are counted down to −12 eV, or −17 for Ti 3d and Ta 5d. A shell may have gaps between its marks, so its centre is a mean and needn't be a level. Weight in a distant band can pull a mark far out, and the centre too.", "Densities of states are of both spins, and are converged to about 5%, except beside narrow peaks and in dips. Those at the Fermi level are averaged over about 0.1 eV, so beside a steep edge they take in its tail.", "The rest of the states lies in shells that aren't named, such as most elements' outer s, or in no orbital, as between the atoms. Most metals' empty p shells aren't projected on, so their neighbours' counts and shares take in part of that weight.", "These states are calculated without spin–orbit coupling, which would split Ta 5d."], "values": {"filled_shells": {"Ti 3d": {"electrons_per_atom": 2.7, "centre_eV": -2.08, "lower_mark_eV": -4.6, "upper_mark_eV": -0.4}, "Ta 5d": {"electrons_per_atom": 3.7, "centre_eV": -3.17, "lower_mark_eV": -5.5, "upper_mark_eV": -0.6}, "Pd 4d": {"electrons_per_atom": 9.2, "centre_eV": -3.48, "lower_mark_eV": -5.2, "upper_mark_eV": -1.7}}, "states_at_the_fermi_level_per_eV_per_atom": 0.33, "mean_states_per_eV_per_atom_in_ranges_from_the_fermi_level": {"−1.5 to 0 eV": 0.7, "−0.3 to 0 eV": 0.4, "0 to 0.3 eV": 0.38, "0 to 1.5 eV": 0.65}, "shares_at_the_fermi_level_percent": {"Ti 3d": 26, "Ta 5d": 24, "Pd 4d": 19, "the rest": 32}, "states_at_the_fermi_level_per_eV_per_atom_of_its_element": {"Ti 3d": 0.52, "Ta 5d": 0.47, "Pd 4d": 0.092}}, "structure": {"cell": {"a": 3.316, "c": 8.475}, "sites": [["Ti", "1a", 0, 0, 0], ["Ta", "1d", 0.5, 0.5, 0.5], ["Pd", "2g", 0, 0, 0.3387], ["Pd", "2h", 0.5, 0.5, 0.16]], "relaxed_in": "r²SCAN", "starting_structure": "a calculated one from the Alexandria database"}, "ground_state": {"method": "r²SCAN", "program": "our DFT code", "energy_above_hull_meV_per_atom": 13, "magnetic_order": "none"}, "notes_on_the_results": {"notes": ["Within 1.5 eV of the Fermi level the density of states, per eV and atom and averaged over about 0.1 eV, is highest (1.23) at −1.25 eV. Within 1.5 eV of the Fermi level it is lowest (0.33) at −0.05 eV.", "The remaining notes are on the crystal's structure and ground state.", "The crystal's relaxation began in space group Pmmm with 6 atoms in the primitive cell, and ended within 0.03 Å of the higher symmetry of space group P4/mmm."]}, "run_times": {"this_property": ["Our DFT code, r²SCAN single point with density of states (6 atoms, 605 k-points, 3,200-point k-mesh for the density of states): 37 s on 4 vCPUs (AMD EPYC)."]}}